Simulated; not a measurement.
{"formula": "Fe2P3S", "space_group": "Pm", "property": "magnetic moments under pressure", "method": {"name": "r²SCAN, from cells of slightly less and more volume with the shape and atoms relaxed, at 0 K", "program": "dft", "known_error": "In our tests of r²SCAN on three strongly magnetic metals, the net moment's fall with pressure was within 12% of the measured one in two of them, but three times too small in YFe₂, and in 29 crystals whose d ln m/d ln V was 1 or more, another meta-GGA found no magnetic order in half, and typically differed by a factor of two in the rest."}, "notes": ["The remaining notes are on the crystal's structure and ground state.", "r²SCAN can give a metal moments that are too large, or that the real one lacks, and can choose the wrong order."], "caution": "The crystal's structure or ground state is in some doubt; see the notes after the results.", "values": {"log_moment_slope_with_log_volume": 3.03, "hydrostatic_bulk_modulus_GPa": 153}, "structure": {"cell": {"a": 4.801, "b": 2.915, "c": 5.587, "beta": 90.3}, "sites": [["Fe", "1a", 0, 0, 0], ["Fe", "1b", 0.495, 0.5, 0.4967], ["P", "1a", 0.1712, 0, 0.6271], ["P", "1a", 0.8221, 0, 0.3699], ["P", "1b", 0.6775, 0.5, 0.8622], ["S", "1b", 0.322, 0.5, 0.1233]], "relaxed_in": "r²SCAN", "starting_structure": "a calculated one from the Open Quantum Materials Database"}, "ground_state": {"method": "r²SCAN", "program": "dft", "energy_above_hull_meV_per_atom": 44, "magnetic_order": "ferrimagnetic", "kind_of_order_is_decided_in_this_method": false}, "notes_on_the_results": {"notes": ["With 2% less and more volume (steps of 0.02 in ln V), and the shape and atoms relaxed, in the same magnetic order, the pressure changes by +3.21 and −2.90 GPa, which is a bulk modulus of 153 GPa. Each 1% of volume changes a by 0.17%, b by 0.56% and c by 0.27%, and the angles too.", "The integral of the spin density's size, which is 0.32 μB per atom, changes by −5.76% when squeezed and by +6.37% when stretched, so d ln m/d ln V is 3.03. The net moment changes by +0.022 and −0.015 μB per formula unit.", "The remaining notes are on the crystal's structure and ground state.", "The magnetic order is undecided, since the lowest states are too close to rank with confidence."]}, "run_times": {"this_property": ["r²SCAN relaxation in a fixed cell, 7 runs (6 atoms, 1,080 k-points, spin-polarised): from 40 s (2 steps) to 63 s (4 steps) on 16 vCPUs (Intel Xeon), summing to 5.9 min."]}}